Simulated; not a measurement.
{"formula": "Sr2Cu2CoO2S2", "space_group": "I4/mmm", "property": "band gap and magnetic moments under pressure", "method": {"name": "r²SCAN, from cells of slightly less and more volume with the shape and atoms relaxed, at 0 K", "program": "dft", "known_error": "In our tests of r²SCAN on nine mostly stiff crystals without moments, the gap's dE/d ln V was on average 1.0 eV from the measured one and its dE/dP 7 meV per GPa, though a soft crystal's error per GPa can be many times that, and those tests say nothing of a magnet's slopes."}, "notes": ["The remaining notes are on the crystal's structure and ground state.", "r²SCAN can choose the wrong magnetic order, or give one to a crystal that really has none.", "r²SCAN puts the magnetic metals Cr, Fe and Co too low in energy beside many of their compounds, so this crystal's energy above the hull may be too high."], "caution": "Some of these results are doubtful; see the notes after them.", "structure": {"cell": {"a": 3.94, "c": 18.192}, "sites": [["Sr", "4e", 0, 0, 0.4076], ["Cu", "4d", 0, 0.5, 0.25], ["Co", "2a", 0, 0, 0], ["O", "4c", 0, 0.5, 0], ["S", "4e", 0, 0, 0.174]], "relaxed_in": "r²SCAN", "starting_structure": "a measured one from the Crystallography Open Database"}, "values": {"gap_slope_with_pressure_meV_per_GPa": null, "gap_slope_with_log_volume_eV": null, "least_direct_gap_slope_with_log_volume_eV": null, "log_moment_slope_with_log_volume": 0.09, "hydrostatic_bulk_modulus_GPa": 86.0}, "ground_state": {"method": "r²SCAN", "program": "dft", "energy_above_hull_meV_per_atom": 65, "band_gap_eV": 1.36, "magnetic_order": "antiferromagnetic"}, "notes_on_the_results": {"notes": ["With 2% less and more volume (steps of 0.02 in ln V), and the shape and atoms relaxed, in the same magnetic order, the pressure changes by +1.80 and −1.64 GPa, which is a bulk modulus of 86.0 GPa. Each 1% of volume changes a by 0.21% and c by 0.58%.", "The r²SCAN gap changes by −21 meV when squeezed and by −44 meV when stretched. Those make no single slope. The squeezed side alone gives a dE/d ln V of 1.07 eV and the stretched side −2.22, and neither counts as a result.", "The least direct gap changes by +46 meV when squeezed and by −99 meV when stretched. Those make no single slope. The squeezed side alone gives a dE/d ln V of −2.29 eV and the stretched side −4.93, and neither counts as a result.", "The integral of the spin density's size, which is 0.30 μB per atom, changes by −0.18% when squeezed and by +0.17% when stretched, so d ln m/d ln V is 0.09.", "The remaining notes are on the crystal's structure and ground state.", "In its magnetic order, a distortion strains the crystal by up to 0.9%, which is averaged out in the structure that is given.", "Without a U, the gap in r²SCAN of a compound with moments on an open d shell can be several times too narrow."]}, "run_times": {"this_property": ["r²SCAN relaxation in a fixed cell, 6 runs (18 atoms, 128 k-points, spin-polarised): from 20 s (1 step) to 43 s (4 steps) on 16 vCPUs (AMD EPYC), summing to 2.9 min.", "r²SCAN single point with band energies, 3 runs (18 atoms, 128 k-points, bands at 28 k-points, spin-polarised): 14 to 22 s each on 16 vCPUs (AMD EPYC), summing to 58 s.", "Together these used 62 vCPU-minutes."]}}